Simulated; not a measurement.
{"formula": "NaGdMgWO6", "space_group": "P2_1", "property": "band gap and magnetic moments under pressure", "method": {"name": "r²SCAN, from cells of slightly less and more volume with the shape and atoms relaxed, at 0 K", "program": "dft", "known_error": "In our tests of r²SCAN on nine mostly stiff crystals without moments, the gap's dE/d ln V was on average 1.0 eV from the measured one and its dE/dP 7 meV per GPa, though a soft crystal's error per GPa can be many times that, and those tests say nothing of a magnet's slopes."}, "notes": ["The slopes leave out spin–orbit coupling, which can change them.", "The remaining notes are on the crystal's structure and ground state.", "In a wide-gap oxide of Ti, V, Nb, Ta, Mo or W, the gap in r²SCAN is typically 0 to 15% below the measured edge of absorption, by our tests.", "r²SCAN can choose the wrong magnetic order, or give one to a crystal that really has none."], "structure": {"cell": {"a": 5.378, "b": 5.506, "c": 7.813, "beta": 90.31}, "sites": [["Na", "2a", 0.2467, 0, 0.001], ["Gd", "2a", 0.2618, 0.0876, 0.5005], ["Mg", "2a", 0.2504, 0.5377, 0.7537], ["W", "2a", 0.2409, 0.5318, 0.2348], ["O", "2a", 0.0465, 0.217, 0.7784], ["O", "2a", 0.0699, 0.2359, 0.2174], ["O", "2a", 0.1552, 0.5037, 0.4949], ["O", "2a", 0.3272, 0.5586, 0.011], ["O", "2a", 0.4466, 0.8073, 0.3087], ["O", "2a", 0.4699, 0.8311, 0.6914]], "relaxed_in": "r²SCAN", "starting_structure": "a calculated one from the Open Quantum Materials Database"}, "values": {"gap_slope_with_pressure_meV_per_GPa": 10.5, "gap_slope_with_log_volume_eV": -1.45, "least_direct_gap_slope_with_log_volume_eV": -1.58, "log_moment_slope_with_log_volume": 0.01, "hydrostatic_bulk_modulus_GPa": 139}, "ground_state": {"method": "r²SCAN", "program": "dft", "energy_above_hull_meV_per_atom": 0, "band_gap_eV": 3.88, "band_gap_with_spin_orbit_eV": 3.8, "magnetic_order": "antiferromagnetic"}, "notes_on_the_results": {"notes": ["With 2% less and more volume (steps of 0.02 in ln V), and the shape and atoms relaxed, in the same magnetic order, the pressure changes by +2.92 and −2.64 GPa, which is a bulk modulus of 139 GPa. Each 1% of volume changes a by 0.31%, b by 0.34% and c by 0.36%, and the angles too.", "The r²SCAN gap changes by +30 meV when squeezed and by −28 meV when stretched, so dE/d ln V is −1.45 eV and dE/dP is 10.5 meV per GPa.", "The least direct gap changes by +32 meV when squeezed and by −31 meV when stretched, so its dE/d ln V is −1.58 eV and its dE/dP is 11.3 meV per GPa.", "The integral of the spin density's size, which is 0.71 μB per atom, changes by −0.03% when squeezed and by +0.03% when stretched, so d ln m/d ln V is 0.01."]}, "run_times": {"this_property": ["r²SCAN relaxation in a fixed cell, 7 runs (20 atoms, 168 k-points, spin-polarised): from 90 s (3 steps) to 3.3 min (5 steps) on 16 vCPUs (AMD EPYC), summing to 17 min.", "r²SCAN single point with band energies, 3 runs (20 atoms, 168 k-points, spin-polarised): from 40 s to 65 s (both of those: bands at 101 k-points) on 16 vCPUs (AMD EPYC), summing to 2.6 min.", "Together these used 5.1 vCPU-hours."]}}